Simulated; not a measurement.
{"formula": "C5H12BaCl2O11P2", "space_group": "C2/m", "property": "spin–orbit splittings at the band edges", "method": {"name": "r²SCAN with spin–orbit coupling", "program": "dft", "known_error": "In our tests on 11 semiconductors with no atom heavier than tellurium, r²SCAN's split-off energies were typically 5% under the measured ones (in Carrier and Wei, arXiv:cond-mat/0403409), while its gaps are usually too narrow, and its spin splittings have had only one test against measurement (Sakano et al., arXiv:1205.3005)."}, "notes": ["The bands, and so the gap, were made self-consistent with spin–orbit coupling, with no atom moved.", "The crystal has an inversion, which with time reversal keeps every level twofold, so no band's spins are split.", "Coordinates of k are in the reciprocal axes of the conventional cell.", "The remaining notes are on the crystal's structure and ground state.", "The gap in r²SCAN+rVV10 is typically 20 to 30% too narrow, by our tests."], "structure": {"cell": {"a": 15.695, "b": 7.509, "c": 14.312, "beta": 118.8}, "sites": [["Ba", "4i", 0.2094, 0, 0.4446], ["H", "4i", 0.1536, 0, 0.0195], ["H", "4i", 0.294, 0, 0.9522], ["H", "8j", 0.0193, 0.1038, 0.6896], ["H", "8j", 0.066, 0.3004, 0.457], ["H", "8j", 0.1056, 0.117, 0.0932], ["H", "8j", 0.1155, 0.2646, 0.5788], ["H", "8j", 0.1826, 0.1165, 0.8714], ["C", "4i", 0.1461, 0, 0.0911], ["C", "4i", 0.2266, 0, 0.8771], ["C", "4i", 0.2433, 0, 0.7829], ["C", "4i", 0.2419, 0, 0.1902], ["C", "4i", 0.4959, 0, 0.1955], ["P", "4i", 0.37, 0, 0.716], ["P", "4i", 0.4306, 0, 0.275], ["O", "4i", 0.0169, 0, 0.3085], ["O", "4i", 0.1808, 0, 0.6909], ["O", "4i", 0.2525, 0, 0.2795], ["O", "4i", 0.3188, 0, 0.1718], ["O", "4i", 0.3398, 0, 0.8116], ["O", "8j", 0.0511, 0.3282, 0.6665], ["O", "8j", 0.1282, 0.271, 0.5188], ["O", "8j", 0.159, 0.3296, 0.3441], ["Cl", "8j", 0.0379, 0.3053, 0.8867]], "relaxed_in": "r²SCAN+rVV10", "starting_structure": "a measured one from the Crystallography Open Database"}, "values": {"r²SCAN_gap_without_the_coupling_eV": 4.75, "r²SCAN_gap_with_the_coupling_eV": 4.75, "valence_top_at": "near k = (0, 0.5, 0.08)", "conduction_bottom_at": "Γ", "valence_spin_splitting_meV": 0, "valence_spin_splitting_coefficient_α_eV_Å": 0, "conduction_spin_splitting_meV": 0, "conduction_spin_splitting_coefficient_α_eV_Å": 0}, "ground_state": {"method": "r²SCAN+rVV10", "program": "dft", "energy_above_hull_meV_per_atom": 195, "magnetic_order": "none"}, "notes_on_the_results": {"notes": ["Without the coupling, neither edge is a threefold level that lies clear of the other bands, so no split-off energy is given."]}, "run_times": {"this_property": ["r²SCAN single point, 2 runs (66 atoms): 9 s (12 k-points) and 22 s (60 k-points) on 16 vCPUs (AMD EPYC).", "r²SCAN single point with band energies, 2 runs (66 atoms, 12 k-points): 16 s (bands at 15 k-points) and 31 s (bands at 62 k-points) on 16 vCPUs (AMD EPYC).", "r²SCAN+SOC single point with band energies (66 atoms, 12 k-points, with a search for the band edges over many further k-points): 47 s on 16 vCPUs (AMD EPYC).", "Together these used 33 vCPU-minutes."]}}